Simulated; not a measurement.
{"fragment": "H2", "formula": "H2", "covered_by": "Al*, 13 in the cell, or 14.3 a nm²", "face": "CoAl(110)", "about": "Part of a network of reactions for the thermal atomic layer deposition of CoAl on itself. The slab was cut from the crystal at rev-vdW-DF2's lattice (a = 2.839 Å), and is 6.2 Å thick, with its lowest 50% of atoms held and Al and Co outermost. It's the face that NiAl and RhAl have lowest in rev-vdW-DF2, and its surface energy is 5% above that of CoAl's own lowest, (210), at the middle of the film's range of chemical potentials. In rev-vdW-DF2's tests of this slab with Cl, CO and an adatom, a finer k-mesh than the energies' moved an energy of adsorption by up to 0.02 eV (0.8%), a wider cell (where the site was the same) by 0.006 eV (0.3%), and more held layers by 0.04 eV (1.9%), where the percentages are of those energies' mean size. The clean slab has no moment in rev-vdW-DF2, but r²SCAN+rVV10 has a magnetic state that is 41 meV an atom lower, which isn't used.", "method": "Plane-wave PAW DFT in our DFT code. rev-vdW-DF2 made the structures and vibrations, from starts that learned potentials proposed, and r²SCAN+rVV10, optB88-vdW and RPBE are single points on those structures. optB88-vdW is close kin to rev-vdW-DF2, so their agreement shows little. RPBE has no dispersion, so it binds large fragments too weakly, to the slab and to each other. A star marks what is adsorbed. Energies are electronic, with no zero-point energy unless they say so. PET-MAD ran with D3 dispersion. The slab is Al32Co32, with its lowest 32 atoms held, in a cell of 0.91 nm² by 25 Å, with a dipole correction. Its k-mesh is 2×2 shifted for structures and 3×3 shifted for energies, which are extrapolated from a Gaussian smearing of 0.2 eV. Each energy had a search for lower electronic states. rev-vdW-DF2's also tested for a magnet, and the other methods have spin only where it found one. In a bond or a structure the slab's atoms are marked (s) and the layer's (l), and z is from the slab's highest atom under the layer alone. Atoms count as bonded within 1.22 times the sum of their covalent radii plus 0.1 Å, and hollows of different stacking aren't told apart. Wavenumbers are with the slab held still, so by the reduced mass the stretch of a bond to one of its atoms is too low, by up to about half where that atom is much the lighter. The layer is held still too, so the stretch of a heavy atom's bond to one of its light atoms can be several times too low. The layer serves as the surface. Its atoms stay near their places in the lowest arrangement found in which all touch the slab, and none of the slab's moves by over about 1.8 Å. Each energy is taken against that layer alone. Whatever the equation names is added to the whole layer. Whether such a layer would form, or last at a process's temperature, isn't tested here.", "the_layer_alone_in_rev-vdW-DF2": {"copies_by_their_bonds": {"Al to 2 Al and 2 Co": 8, "Al to 2 Al": 3, "no bond to the slab": 2}, "contacts_of_bonding_length_between_copies": {"Al–Al": 30}}, "known_errors": ["Against 9 binding energies of H, O and small molecules on Ru, Rh and Ir, derived from measurements, the mean absolute error was 0.33 eV (29% of the mean size) in rev-vdW-DF2, 0.49 (43%) in r²SCAN+rVV10, 0.33 (29%) in optB88-vdW and 0.29 (25%) in RPBE. In rev-vdW-DF2, all of them were too strong. RPBE's error is mostly that of NH₃ and two alkanes, which it binds too weakly or not at all. In rev-vdW-DF2, 7 differences between them of over 0.2 eV (0.61 on average) were 25% off, and 100% had the right sign. So rev-vdW-DF2 missed our pass mark (0.2 eV and 25%, with differences under 50% off and 85% right in sign). Trends between faces are barely tested. No measured case had a halogen, a precursor or a large ligand, or was on Mo or a compound.", "That check is of clean faces. Among spectators only two values were checked, water's binding among O on Ru and CO's barrier to burning among O on Rh (with 0.44 of a layer, against the measured 0.5), and the mean absolute error was 0.18 eV (20% of the mean size) in rev-vdW-DF2, 0.33 (37%) in r²SCAN+rVV10, 0.18 (21%) in optB88-vdW and 0.27 (30%) in RPBE. These are too few for a pass.", "A lower arrangement may exist. A fragment that is no step's reactant has seldom had such a start.", "Of 161 random states and tops on covered faces, a search twice as long from another seed found one lower by over 0.1 eV for 29 (18%), by 1.12 eV at most, and only a higher one for 25. It found one for 1 of the 2 that had none.", "In 14 random cases with no spin in the narrower cells, VASP's r²SCAN+rVV10 gave the saddles' heights over their two ends within 0.008 eV of this program's on average (1.0% of their mean size), and 0.04 eV at worst."], "search": "The learned potential PET-MAD relaxed 40 starts, and then 16 changes to the lowest. The starts brought the free molecule down onto the layer, so a lower form may lie behind a barrier. Another learned potential relaxed the lowest again, with more starts. DFT relaxed 5 of the proposed structures.", "reaction": "H2(g) → H2*", "its_energy_eV": {"covered": {"rev-vdW-DF2": -0.06, "r²SCAN+rVV10": -0.05, "optB88-vdW": -0.07, "RPBE": 0.0, "range": "0.07 eV, of values near zero (0.02 eV without RPBE)", "signs": "too near zero to tell"}, "clean": {"rev-vdW-DF2": -0.04, "r²SCAN+rVV10": -0.04, "optB88-vdW": -0.05, "RPBE": 0.0}}, "rise_from_the_clean_face_eV": {"rev-vdW-DF2": -0.02, "r²SCAN+rVV10": -0.01, "optB88-vdW": -0.01, "RPBE": 0.0, "range": "0.02 eV, of values near zero (0.01 eV without RPBE)", "signs": "too near zero to tell"}, "in_rev-vdW-DF2": {"bonded": "no bond to the slab", "bonded_on_the_clean_face": "no bond to the slab", "bonds_to_the_slab_Å": "none, and the nearest contact is 3.67 Å", "own_bonds_Å": {"H1–H2": 0.75}, "bader_charge_e": -0.02, "bader_charges_e": {"H1": -0.01, "H2": -0.01}, "work_function_eV": {"the_layer_alone": 4.09, "with_it": 4.09}, "wavenumbers_cm-1": "65 95 111 136 180 4262", "structure_Å": "H1 0.00 0.00 6.06; H2 0.06 -0.02 5.31"}, "doubts": ["Some of these results are doubtful; see the notes after them."], "notes_on_the_results": {"doubts": ["In rev-vdW-DF2 2 of 5 starts of H2* didn't stay as they were. The lowest of those left the surface or changed its bonds, 0.00 eV above the given state.", "In rev-vdW-DF2 2 of 5 starts of H2* on the clean face didn't stay as they were. The lowest of those became 2 H*, 1.39 eV below the given state, which may be short-lived.", "On PET-MAD 16 of 40 starts of H2* on the clean face broke up, so it may split as it lands. Its state is only the lowest that stayed whole."]}, "run_times": ["a search for a fragment's layers with the learned potential PET-MAD (84 atoms): 1,540 s on 16 vCPUs (AMD EPYC).", "anneals by molecular dynamics, and relaxations with a learned potential, and not DFT (77 atoms): 107 s on one shared H100.", "relaxations with a learned potential, and not DFT, 2 runs (77 to 79 atoms): 1 to 2 s each on one shared H100.", "rev-vdW-DF2 relaxation of a slab in our DFT code, 9 runs (77 to 79 atoms): 40 to 273 s each on 16 vCPUs (AMD EPYC, Intel Xeon).", "rev-vdW-DF2 single point on a slab in our DFT code, with a search for lower electronic states, 4 runs (77 to 79 atoms): 25 to 481 s each on 16 vCPUs (AMD EPYC).", "a search for a fragment's poses with the learned potential PET-MAD (79 atoms): 107 s on 16 vCPUs (AMD EPYC).", "r²SCAN+rVV10 single point on a slab in our DFT code, with a search for lower electronic states, 2 runs (77 to 79 atoms): 81 to 115 s each on 16 vCPUs (AMD EPYC).", "optB88-vdW single point on a slab in our DFT code, with a search for lower electronic states, 2 runs (77 to 79 atoms): 29 to 62 s each on 16 vCPUs (AMD EPYC, Intel Xeon).", "RPBE single point on a slab in our DFT code, with a search for lower electronic states, 2 runs (77 to 79 atoms): 22 to 29 s each on 16 vCPUs (AMD EPYC).", "rev-vdW-DF2 force constants of an adsorbate by finite differences in our DFT code (79 atoms): 96 s on 16 vCPUs (AMD EPYC)."]}